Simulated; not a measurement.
{"material": "amorphous Si₀.₅Zr₀.₅O₁.₄₅N₀.₃₆ on GaN", "family": "amorphous insulators on GaN and silicon carbide", "design": {"channel": "GaN", "host": "Zr", "guest": "Si", "share": 0.5, "nitrogen": 0.2}, "what": "one periodic stack of amorphous Si₀.₅Zr₀.₅O₁.₄₅N₀.₃₆ and GaN(0001), with two interfaces", "formula": "Ga120Zr20H18N136O65Si20", "method": "Quenched from the melt with the learned potential PET-MAD, and partly relaxed in r²SCAN with the channel's inner planes held. The barriers use this stack's line-up, HSE06 edges for the channel, and dielectric-dependent PBE0 edges for the vibrating glass. The channel is two mirrored halves, whose backs are capped with hydrogen and face each other across a gap.", "check_against_measurements": {"summary": "Barriers for holes were compared with 18 photoemission values from three groups, mostly of simple oxides on GaN. A change of insulator within one group's values was 0.63 eV off, against 1.03 eV for predicting no change, but among the metal oxides alone it was hardly better than predicting no change. Barriers for electrons failed the same check (1.6 eV off, no better than no change), and oxynitrides, the interface's own dipole and the other properties are unchecked.", "properties": {"barrier for holes": {"bar": "missed, with an error in a change of 0.63 eV, where 0.5 was allowed and predicting no change gives 1.03", "least_change_taken_as_resolved": "0.65 eV"}}, "failed": {"barrier for electrons": "an error in a change of 1.63 eV, against a bar of 0.50 and 1.60 for predicting no change"}}, "known_limit": "Against 12 measured cases on GaN and SiC, ten of this method's conduction edges were within about 0.8 eV, as often high as low. MgO's was about 3 eV too low, and that of an oxide of Al and Ti 1.5 eV too high. So a change in the barrier for electrons between insulators was no better than predicting none.", "caveats": ["By our own rule, a cell is partly crystallised if its cations' strongest Bragg peak is over half a perfect crystal's. Glassy ones have 0.15 to 0.4 of it, and some lie between.", "The hybrid's gaps of these glasses can miss those of real films by about 2 eV either way. Silica's is 9.9 eV against a measured 8.9 (Afanas'ev and Stesmans, 2000), and MgO's barriers on GaN are 2.3 eV for holes and 0.1 for electrons, against a measured 1.2 and 2.8 (Supardan and colleagues, 2019)."], "against_photoemission": "This very pair wasn't compared. In the check's SiO₂ on GaN, the barrier for holes is within 0.1 eV of the median of 2 series of measurements (whose values span 1.2 eV). In the check's ZrO₂ on GaN, the insulator's conduction edge over the channel's valence edge is 0.32 eV below one group's measured value, and the barrier for holes is 0.75 eV above one group's measured value. Nitrogen moves the valence edge, and this design may miss by another amount.", "quench_ps": 13.8, "partly_crystallised": false, "strongest_bragg_peak_of_the_cations": 0.178, "barriers_ev": {"electrons": 1.938, "holes": 0.664}, "r2scan_gap_at_one_k_point_ev": 2.119, "largest_force_left_ev_angstrom": 0.107, "structure_from_learned_potential": {"lattice_angstrom": [[9.567, 5.524, 0.0], [-9.567, 5.524, 0.0], [0.0, 0.0, 45.379]], "sites_fractional": [["Ga", 0.9894, 0.4888, 0.6166], ["Ga", 0.1835, 0.836, 0.6189], ["Ga", 0.0052, 0.0013, 0.616], ["Ga", 0.1684, 0.3362, 0.618], ["Ga", 0.3351, 0.6855, 0.6196], ["Ga", 0.3386, 0.1738, 0.6173], ["Ga", 0.5099, 0.5047, 0.6181], ["Ga", 0.6677, 0.8331, 0.6192], ["Ga", 0.4872, 0.9877, 0.6188], ["Ga", 0.6581, 0.3282, 0.616], ["Ga", 0.8437, 0.6683, 0.6179], ["Ga", 0.824, 0.159, 0.6209], ["N", 0.1581, 0.6575, 0.6042], ["N", 0.3346, 0.0076, 0.6029], ["N", 0.17, 0.1735, 0.603], ["N", 0.3375, 0.5102, 0.608], ["N", 0.5057, 0.8336, 0.6028], ["N", 0.498, 0.3387, 0.6016], ["N", 0.6762, 0.6714, 0.6049], ["N", 0.8343, 0.9983, 0.6049], ["N", 0.6584, 0.1581, 0.6041], ["N", 0.8283, 0.4955, 0.6029], ["N", 0.0117, 0.8358, 0.6043], ["N", 0.9963, 0.3255, 0.6052], ["Ga", 0.1655, 0.6656, 0.5611], ["Ga", 0.3338, 0.0013, 0.5606], ["Ga", 0.1677, 0.1678, 0.5607], ["Ga", 0.3343, 0.5019, 0.5623], ["Ga", 0.5012, 0.8338, 0.5606], ["Ga", 0.4996, 0.3337, 0.56], ["Ga", 0.6683, 0.6678, 0.5615], ["Ga", 0.8328, 0.9999, 0.5617], ["Ga", 0.6654, 0.1647, 0.5615], ["Ga", 0.8323, 0.4995, 0.5605], ["Ga", 0.0021, 0.8336, 0.5612], ["Ga", 0.999, 0.3313, 0.5615], ["N", 0.0, 0.5, 0.547], ["N", 0.1667, 0.8333, 0.547], ["N", 0.0, 0.0, 0.547], ["N", 0.1667, 0.3333, 0.547], ["N", 0.3333, 0.6667, 0.547], ["N", 0.3333, 0.1667, 0.547], ["N", 0.5, 0.5, 0.547], ["N", 0.6667, 0.8333, 0.547], ["N", 0.5, 0.0, 0.547], ["N", 0.6667, 0.3333, 0.547], ["N", 0.8333, 0.6667, 0.547], ["N", 0.8333, 0.1667, 0.547], ["Ga", 0.0, 0.5, 0.5038], ["Ga", 0.1667, 0.8333, 0.5038], ["Ga", 0.0, 0.0, 0.5038], ["Ga", 0.1667, 0.3333, 0.5038], ["Ga", 0.3333, 0.6667, 0.5038], ["Ga", 0.3333, 0.1667, 0.5038], ["Ga", 0.5, 0.5, 0.5038], ["Ga", 0.6667, 0.8333, 0.5038], ["Ga", 0.5, 0.0, 0.5038], ["Ga", 0.6667, 0.3333, 0.5038], ["Ga", 0.8333, 0.6667, 0.5038], ["Ga", 0.8333, 0.1667, 0.5038], ["N", 0.1667, 0.6667, 0.4897], ["N", 0.3333, 1.0, 0.4897], ["N", 0.1667, 0.1667, 0.4897], ["N", 0.3333, 0.5, 0.4897], ["N", 0.5, 0.8333, 0.4897], ["N", 0.5, 0.3333, 0.4897], ["N", 0.6667, 0.6667, 0.4897], ["N", 0.8333, 1.0, 0.4897], ["N", 0.6667, 0.1667, 0.4897], ["N", 0.8333, 0.5, 0.4897], ["N", 0.0, 0.8333, 0.4897], ["N", 1.0, 0.3333, 0.4897], ["Ga", 0.1667, 0.6667, 0.4466], ["Ga", 0.3333, 1.0, 0.4466], ["Ga", 0.1667, 0.1667, 0.4466], ["Ga", 0.3333, 0.5, 0.4466], ["Ga", 0.5, 0.8333, 0.4466], ["Ga", 0.5, 0.3333, 0.4466], ["Ga", 0.6667, 0.6667, 0.4466], ["Ga", 0.8333, 1.0, 0.4466], ["Ga", 0.6667, 0.1667, 0.4466], ["Ga", 0.8333, 0.5, 0.4466], ["Ga", 0.0, 0.8333, 0.4466], ["Ga", 1.0, 0.3333, 0.4466], ["N", 0.0, 0.5, 0.4325], ["N", 0.1667, 0.8333, 0.4325], ["N", 0.0, 0.0, 0.4325], ["N", 0.1667, 0.3333, 0.4325], ["N", 0.3333, 0.6667, 0.4325], ["N", 0.3333, 0.1667, 0.4325], ["N", 0.5, 0.5, 0.4325], ["N", 0.6667, 0.8333, 0.4325], ["N", 0.5, 0.0, 0.4325], ["N", 0.6667, 0.3333, 0.4325], ["N", 0.8333, 0.6667, 0.4325], ["N", 0.8333, 0.1667, 0.4325], ["Ga", 0.0, 0.5, 0.3894], ["Ga", 0.1667, 0.8333, 0.3894], ["Ga", 0.0, 0.0, 0.3894], ["Ga", 0.1667, 0.3333, 0.3894], ["Ga", 0.3333, 0.6667, 0.3894], ["Ga", 0.3333, 0.1667, 0.3894], ["Ga", 0.5, 0.5, 0.3894], ["Ga", 0.6667, 0.8333, 0.3894], ["Ga", 0.5, 0.0, 0.3894], ["Ga", 0.6667, 0.3333, 0.3894], ["Ga", 0.8333, 0.6667, 0.3894], ["Ga", 0.8333, 0.1667, 0.3894], ["N", 0.1667, 0.6667, 0.3753], ["N", 0.3333, 1.0, 0.3753], ["N", 0.1667, 0.1667, 0.3753], ["N", 0.3333, 0.5, 0.3753], ["N", 0.5, 0.8333, 0.3753], ["N", 0.5, 0.3333, 0.3753], ["N", 0.6667, 0.6667, 0.3753], ["N", 0.8333, 1.0, 0.3753], ["N", 0.6667, 0.1667, 0.3753], ["N", 0.8333, 0.5, 0.3753], ["N", 0.0, 0.8333, 0.3753], ["N", 1.0, 0.3333, 0.3753], ["H", 0.3333, 1.0, 0.3528], ["H", 0.1667, 0.1667, 0.3528], ["H", 0.3333, 0.5, 0.3528], ["H", 0.5, 0.8333, 0.3528], ["H", 0.6667, 0.6667, 0.3528], ["H", 0.6667, 0.1667, 0.3528], ["H", 0.8333, 0.5, 0.3528], ["H", 0.0, 0.8333, 0.3528], ["H", 1.0, 0.3333, 0.3528], ["Ga", 0.9806, 0.4891, 0.0017], ["Ga", 0.1593, 0.824, 0.9983], ["Ga", 0.0039, 0.0031, 0.0013], ["Ga", 0.1643, 0.345, 0.0001], ["Ga", 0.3349, 0.6714, 0.9949], ["Ga", 0.3431, 0.1673, 0.9985], ["Ga", 0.4959, 0.4976, 0.9991], ["Ga", 0.6678, 0.8299, 0.0004], ["Ga", 0.4962, 0.0009, 0.0063], ["Ga", 0.6874, 0.3449, 0.9994], ["Ga", 0.8329, 0.6684, 0.0011], ["Ga", 0.8325, 0.1629, 0.0015], ["N", 0.162, 0.6574, 0.0118], ["N", 0.3253, 0.993, 0.0144], ["N", 0.1763, 0.1775, 0.0117], ["N", 0.333, 0.5074, 0.0137], ["N", 0.4987, 0.8338, 0.0132], ["N", 0.5096, 0.3346, 0.0121], ["N", 0.6623, 0.6623, 0.0142], ["N", 0.833, 0.9965, 0.0148], ["N", 0.6653, 0.1655, 0.0139], ["N", 0.8334, 0.5101, 0.0185], ["N", 0.0022, 0.8353, 0.0143], ["N", 0.9951, 0.3288, 0.0158], ["Ga", 0.1666, 0.6652, 0.0559], ["Ga", 0.3303, 0.9988, 0.0578], ["Ga", 0.1687, 0.169, 0.0563], ["Ga", 0.3335, 0.5017, 0.0566], ["Ga", 0.4992, 0.8311, 0.0573], ["Ga", 0.5021, 0.3343, 0.0561], ["Ga", 0.6663, 0.6652, 0.0571], ["Ga", 0.8332, 0.9991, 0.0575], ["Ga", 0.6678, 0.1682, 0.0578], ["Ga", 0.8335, 0.5014, 0.0593], ["Ga", 0.0002, 0.8326, 0.0571], ["Ga", 0.0001, 0.3332, 0.058], ["N", 0.0, 0.5, 0.0713], ["N", 0.1667, 0.8333, 0.0713], ["N", 0.0, 0.0, 0.0713], ["N", 0.1667, 0.3333, 0.0713], ["N", 0.3333, 0.6667, 0.0713], ["N", 0.3333, 0.1667, 0.0713], ["N", 0.5, 0.5, 0.0713], ["N", 0.6667, 0.8333, 0.0713], ["N", 0.5, 0.0, 0.0713], ["N", 0.6667, 0.3333, 0.0713], ["N", 0.8333, 0.6667, 0.0713], ["N", 0.8333, 0.1667, 0.0713], ["Ga", 0.0, 0.5, 0.1145], ["Ga", 0.1667, 0.8333, 0.1145], ["Ga", 0.0, 0.0, 0.1145], ["Ga", 0.1667, 0.3333, 0.1145], ["Ga", 0.3333, 0.6667, 0.1145], ["Ga", 0.3333, 0.1667, 0.1145], ["Ga", 0.5, 0.5, 0.1145], ["Ga", 0.6667, 0.8333, 0.1145], ["Ga", 0.5, 0.0, 0.1145], ["Ga", 0.6667, 0.3333, 0.1145], ["Ga", 0.8333, 0.6667, 0.1145], ["Ga", 0.8333, 0.1667, 0.1145], ["N", 0.1667, 0.6667, 0.1286], ["N", 0.3333, 1.0, 0.1286], ["N", 0.1667, 0.1667, 0.1286], ["N", 0.3333, 0.5, 0.1286], ["N", 0.5, 0.8333, 0.1286], ["N", 0.5, 0.3333, 0.1286], ["N", 0.6667, 0.6667, 0.1286], ["N", 0.8333, 1.0, 0.1286], ["N", 0.6667, 0.1667, 0.1286], ["N", 0.8333, 0.5, 0.1286], ["N", 0.0, 0.8333, 0.1286], ["N", 1.0, 0.3333, 0.1286], ["Ga", 0.1667, 0.6667, 0.1717], ["Ga", 0.3333, 1.0, 0.1717], ["Ga", 0.1667, 0.1667, 0.1717], ["Ga", 0.3333, 0.5, 0.1717], ["Ga", 0.5, 0.8333, 0.1717], ["Ga", 0.5, 0.3333, 0.1717], ["Ga", 0.6667, 0.6667, 0.1717], ["Ga", 0.8333, 1.0, 0.1717], ["Ga", 0.6667, 0.1667, 0.1717], ["Ga", 0.8333, 0.5, 0.1717], ["Ga", 0.0, 0.8333, 0.1717], ["Ga", 1.0, 0.3333, 0.1717], ["N", 0.0, 0.5, 0.1858], ["N", 0.1667, 0.8333, 0.1858], ["N", 0.0, 0.0, 0.1858], ["N", 0.1667, 0.3333, 0.1858], ["N", 0.3333, 0.6667, 0.1858], ["N", 0.3333, 0.1667, 0.1858], ["N", 0.5, 0.5, 0.1858], ["N", 0.6667, 0.8333, 0.1858], ["N", 0.5, 0.0, 0.1858], ["N", 0.6667, 0.3333, 0.1858], ["N", 0.8333, 0.6667, 0.1858], ["N", 0.8333, 0.1667, 0.1858], ["Ga", 0.0, 0.5, 0.2289], ["Ga", 0.1667, 0.8333, 0.2289], ["Ga", 0.0, 0.0, 0.2289], ["Ga", 0.1667, 0.3333, 0.2289], ["Ga", 0.3333, 0.6667, 0.2289], ["Ga", 0.3333, 0.1667, 0.2289], ["Ga", 0.5, 0.5, 0.2289], ["Ga", 0.6667, 0.8333, 0.2289], ["Ga", 0.5, 0.0, 0.2289], ["Ga", 0.6667, 0.3333, 0.2289], ["Ga", 0.8333, 0.6667, 0.2289], ["Ga", 0.8333, 0.1667, 0.2289], ["N", 0.1667, 0.6667, 0.243], ["N", 0.3333, 1.0, 0.243], ["N", 0.1667, 0.1667, 0.243], ["N", 0.3333, 0.5, 0.243], ["N", 0.5, 0.8333, 0.243], ["N", 0.5, 0.3333, 0.243], ["N", 0.6667, 0.6667, 0.243], ["N", 0.8333, 1.0, 0.243], ["N", 0.6667, 0.1667, 0.243], ["N", 0.8333, 0.5, 0.243], ["N", 0.0, 0.8333, 0.243], ["N", 1.0, 0.3333, 0.243], ["H", 0.3333, 1.0, 0.2655], ["H", 0.1667, 0.1667, 0.2655], ["H", 0.3333, 0.5, 0.2655], ["H", 0.5, 0.8333, 0.2655], ["H", 0.6667, 0.6667, 0.2655], ["H", 0.6667, 0.1667, 0.2655], ["H", 0.8333, 0.5, 0.2655], ["H", 0.0, 0.8333, 0.2655], ["H", 1.0, 0.3333, 0.2655], ["N", 0.3357, 0.1986, 0.6586], ["Zr", 0.5449, 0.6516, 0.6916], ["O", 0.4964, 0.2225, 0.907], ["O", 0.1471, 0.552, 0.8262], ["O", 0.2399, 0.631, 0.74], ["O", 0.2836, 0.1851, 0.8652], ["O", 0.8028, 0.2136, 0.9116], ["O", 0.8498, 0.402, 0.8138], ["O", 0.5411, 0.2861, 0.7064], ["O", 0.8379, 0.5134, 0.7019], ["O", 0.4519, 0.801, 0.8457], ["N", 0.4138, 0.4187, 0.8991], ["O", 0.7162, 0.545, 0.8133], ["Si", 0.558, 0.3932, 0.8975], ["O", 0.646, 0.247, 0.7722], ["Zr", 0.768, 0.8309, 0.8806], ["O", 0.9391, 0.9719, 0.8147], ["O", 0.6339, 0.8187, 0.6599], ["Si", 0.1545, 0.4663, 0.7503], ["O", 0.4673, 0.4595, 0.7837], ["O", 0.8665, 0.5759, 0.8621], ["Zr", 0.3059, 0.4822, 0.934], ["O", 0.3606, 0.4854, 0.8345], ["O", 0.6562, 0.7985, 0.9608], ["Zr", 0.3073, 0.7741, 0.6919], ["Zr", 0.2213, 0.7454, 0.9225], ["Si", 0.2526, 0.4176, 0.6915], ["O", 0.9984, 0.2138, 0.8357], ["O", 0.039, 0.0245, 0.6555], ["N", 0.9723, 0.574, 0.918], ["O", 0.1606, 0.9826, 0.7875], ["Si", 0.8491, 0.6309, 0.9274], ["Si", 0.6601, 0.1165, 0.7884], ["O", 0.5652, 0.7384, 0.7815], ["Si", 0.558, 0.6024, 0.7654], ["O", 0.8391, 0.6505, 0.9617], ["O", 0.2869, 0.5941, 0.8978], ["Zr", 0.7243, 0.9967, 0.6919], ["O", 0.0951, 0.1524, 0.7584], ["Si", 0.1731, 0.1535, 0.6697], ["N", 0.8166, 0.1357, 0.7942], ["Zr", 0.9445, 0.3805, 0.939], ["O", 0.512, 0.824, 0.7086], ["Si", 0.3723, 0.1028, 0.9285], ["O", 0.1381, 0.7012, 0.8749], ["O", 0.034, 0.8519, 0.7354], ["Zr", 0.2271, 0.7539, 0.8308], ["Si", 0.7122, 0.5295, 0.8484], ["N", 0.3703, 0.7006, 0.9505], ["Zr", 0.86, 0.6933, 0.7258], ["O", 0.325, 0.953, 0.9136], ["Zr", 0.9494, 0.2033, 0.88], ["O", 0.5688, 0.068, 0.8208], ["O", 0.018, 0.0034, 0.9618], ["Zr", 0.4875, 0.1217, 0.7357], ["O", 0.1302, 0.41, 0.9607], ["O", 0.351, 0.1671, 0.7536], ["O", 0.2236, 0.4383, 0.7816], ["O", 0.4756, 0.6089, 0.736], ["Si", 0.4873, 0.3333, 0.675], ["O", 0.4072, 0.1321, 0.9625], ["O", 0.9747, 0.4048, 0.8752], ["O", 0.1677, 0.3091, 0.6625], ["Zr", 0.4359, 0.616, 0.8699], ["Si", 0.5458, 0.7984, 0.9375], ["O", 0.305, 0.798, 0.7863], ["Si", 0.5816, 0.9655, 0.8481], ["N", 0.126, 0.2769, 0.904], ["O", 0.2844, 0.9796, 0.8409], ["O", 0.3146, 0.5811, 0.6813], ["N", 0.7455, 0.9867, 0.8501], ["O", 0.84, 0.0136, 0.9124], ["Si", 0.2639, 0.2597, 0.8942], ["N", 0.8323, 0.3856, 0.9698], ["O", 0.9465, 0.4589, 0.6576], ["Zr", 0.4425, 0.7853, 0.7562], ["O", 0.6929, 0.5024, 0.9159], ["Si", 0.7586, 0.0763, 0.9325], ["O", 0.6477, 0.1181, 0.7104], ["N", 0.6162, 0.3098, 0.6556], ["N", 0.7827, 0.1446, 0.6612], ["O", 0.0021, 0.018, 0.8725], ["Zr", 0.1337, 0.0439, 0.8332], ["Si", 0.0591, 0.1789, 0.7256], ["Zr", 0.0186, 0.9892, 0.9206], ["O", 0.9373, 0.6151, 0.76], ["O", 0.4276, 0.4586, 0.9612], ["O", 0.0673, 0.7483, 0.8108], ["Si", 0.9526, 0.5905, 0.6751], ["O", 0.8524, 0.1496, 0.9611], ["Si", 0.8617, 0.0602, 0.8206], ["O", 0.5581, 0.9986, 0.764], ["Zr", 0.7767, 0.4659, 0.7824], ["O", 0.2453, 0.1365, 0.92], ["N", 0.5929, 0.3692, 0.8615], ["Zr", 0.1251, 0.797, 0.7692], ["Zr", 0.007, 0.374, 0.8079], ["O", 0.155, 0.1409, 0.7047], ["O", 0.3936, 0.4066, 0.697], ["O", 0.1621, 0.7943, 0.9582], ["Zr", 0.4598, 0.1451, 0.8581], ["O", 0.8975, 0.0882, 0.7169], ["N", 0.894, 0.7848, 0.9089], ["Zr", 0.74, 0.2915, 0.6836], ["O", 0.7372, 0.7577, 0.7069], ["O", 0.5943, 0.9705, 0.9372], ["Si", 0.3275, 0.4033, 0.8036], ["O", 0.6613, 0.6427, 0.8594], ["O", 0.1014, 0.6892, 0.6902], ["Si", 0.2203, 0.1383, 0.7739], ["O", 0.6965, 0.5938, 0.7562], ["N", 0.5785, 0.7581, 0.9026], ["O", 0.9052, 0.6829, 0.6565], ["N", 0.2531, 0.227, 0.8065], ["N", 0.139, 0.3622, 0.7206], ["O", 0.3428, 0.9178, 0.7252], ["N", 0.3385, 0.8397, 0.6479], ["Si", 0.9846, 0.5568, 0.8798], ["O", 0.0014, 0.4143, 0.764], ["O", 0.5458, 0.0414, 0.8745], ["O", 0.5512, 0.5052, 0.6588]]}, "structure_after_r2scan": {"lattice_angstrom": [[9.567, 5.524, 0.0], [-9.567, 5.524, 0.0], [0.0, 0.0, 45.379]], "sites_fractional": [["Ga", 0.9903, 0.4889, 0.6167], ["Ga", 0.1834, 0.8354, 0.6191], ["Ga", 0.0049, 0.0007, 0.616], ["Ga", 0.169, 0.3356, 0.618], ["Ga", 0.3351, 0.6852, 0.6198], ["Ga", 0.3385, 0.1727, 0.6173], ["Ga", 0.5103, 0.5038, 0.6183], ["Ga", 0.6673, 0.8322, 0.6193], ["Ga", 0.4871, 0.987, 0.6192], ["Ga", 0.6587, 0.3278, 0.6162], ["Ga", 0.8444, 0.668, 0.6181], ["Ga", 0.8244, 0.1588, 0.621], ["N", 0.1585, 0.6575, 0.6042], ["N", 0.3348, 0.0063, 0.6029], ["N", 0.1702, 0.1729, 0.6031], ["N", 0.3379, 0.5095, 0.6081], ["N", 0.5055, 0.8332, 0.6029], ["N", 0.4983, 0.3379, 0.6018], ["N", 0.6765, 0.6707, 0.605], ["N", 0.834, 0.9978, 0.6051], ["N", 0.659, 0.1579, 0.6042], ["N", 0.8293, 0.4955, 0.603], ["N", 0.0116, 0.8356, 0.6043], ["N", 0.9972, 0.3256, 0.6054], ["Ga", 0.1655, 0.6656, 0.5611], ["Ga", 0.3339, 0.0012, 0.5606], ["Ga", 0.1677, 0.1677, 0.5607], ["Ga", 0.3344, 0.502, 0.5624], ["Ga", 0.5013, 0.834, 0.5607], ["Ga", 0.4996, 0.3337, 0.5601], ["Ga", 0.6685, 0.6678, 0.5616], ["Ga", 0.8326, 0.9998, 0.5618], ["Ga", 0.6651, 0.1645, 0.5616], ["Ga", 0.8324, 0.4996, 0.5607], ["Ga", 0.0022, 0.8336, 0.5613], ["Ga", 0.999, 0.3313, 0.5616], ["N", 0.0, 0.5, 0.547], ["N", 0.1667, 0.8333, 0.547], ["N", 0.0, 0.0, 0.547], ["N", 0.1667, 0.3333, 0.547], ["N", 0.3333, 0.6667, 0.547], ["N", 0.3333, 0.1667, 0.547], ["N", 0.5, 0.5, 0.547], ["N", 0.6667, 0.8333, 0.547], ["N", 0.5, 0.0, 0.547], ["N", 0.6667, 0.3333, 0.547], ["N", 0.8333, 0.6667, 0.547], ["N", 0.8333, 0.1667, 0.547], ["Ga", 0.0, 0.5, 0.5038], ["Ga", 0.1667, 0.8333, 0.5038], ["Ga", 0.0, 0.0, 0.5038], ["Ga", 0.1667, 0.3333, 0.5038], ["Ga", 0.3333, 0.6667, 0.5038], ["Ga", 0.3333, 0.1667, 0.5038], ["Ga", 0.5, 0.5, 0.5038], ["Ga", 0.6667, 0.8333, 0.5038], ["Ga", 0.5, 0.0, 0.5038], ["Ga", 0.6667, 0.3333, 0.5038], ["Ga", 0.8333, 0.6667, 0.5038], ["Ga", 0.8333, 0.1667, 0.5038], ["N", 0.1667, 0.6667, 0.4897], ["N", 0.3333, 1.0, 0.4897], ["N", 0.1667, 0.1667, 0.4897], ["N", 0.3333, 0.5, 0.4897], ["N", 0.5, 0.8333, 0.4897], ["N", 0.5, 0.3333, 0.4897], ["N", 0.6667, 0.6667, 0.4897], ["N", 0.8333, 1.0, 0.4897], ["N", 0.6667, 0.1667, 0.4897], ["N", 0.8333, 0.5, 0.4897], ["N", 0.0, 0.8333, 0.4897], ["N", 1.0, 0.3333, 0.4897], ["Ga", 0.1667, 0.6667, 0.4466], ["Ga", 0.3333, 1.0, 0.4466], ["Ga", 0.1667, 0.1667, 0.4466], ["Ga", 0.3333, 0.5, 0.4466], ["Ga", 0.5, 0.8333, 0.4466], ["Ga", 0.5, 0.3333, 0.4466], ["Ga", 0.6667, 0.6667, 0.4466], ["Ga", 0.8333, 1.0, 0.4466], ["Ga", 0.6667, 0.1667, 0.4466], ["Ga", 0.8333, 0.5, 0.4466], ["Ga", 0.0, 0.8333, 0.4466], ["Ga", 1.0, 0.3333, 0.4466], ["N", 0.0, 0.5, 0.4325], ["N", 0.1667, 0.8333, 0.4325], ["N", 0.0, 0.0, 0.4325], ["N", 0.1667, 0.3333, 0.4325], ["N", 0.3333, 0.6667, 0.4325], ["N", 0.3333, 0.1667, 0.4325], ["N", 0.5, 0.5, 0.4325], ["N", 0.6667, 0.8333, 0.4325], ["N", 0.5, 0.0, 0.4325], ["N", 0.6667, 0.3333, 0.4325], ["N", 0.8333, 0.6667, 0.4325], ["N", 0.8333, 0.1667, 0.4325], ["Ga", 0.0, 0.5, 0.3894], ["Ga", 0.1667, 0.8333, 0.3894], ["Ga", 0.0, 0.0, 0.3894], ["Ga", 0.1667, 0.3333, 0.3894], ["Ga", 0.3333, 0.6667, 0.3894], ["Ga", 0.3333, 0.1667, 0.3894], ["Ga", 0.5, 0.5, 0.3894], ["Ga", 0.6667, 0.8333, 0.3894], ["Ga", 0.5, 0.0, 0.3894], ["Ga", 0.6667, 0.3333, 0.3894], ["Ga", 0.8333, 0.6667, 0.3894], ["Ga", 0.8333, 0.1667, 0.3894], ["N", 0.1667, 0.6667, 0.3753], ["N", 0.3333, 1.0, 0.3753], ["N", 0.1667, 0.1667, 0.3753], ["N", 0.3333, 0.5, 0.3753], ["N", 0.5, 0.8333, 0.3753], ["N", 0.5, 0.3333, 0.3753], ["N", 0.6667, 0.6667, 0.3753], ["N", 0.8333, 1.0, 0.3753], ["N", 0.6667, 0.1667, 0.3753], ["N", 0.8333, 0.5, 0.3753], ["N", 0.0, 0.8333, 0.3753], ["N", 1.0, 0.3333, 0.3753], ["H", 0.3333, 1.0, 0.3528], ["H", 0.1667, 0.1667, 0.3528], ["H", 0.3333, 0.5, 0.3528], ["H", 0.5, 0.8333, 0.3528], ["H", 0.6667, 0.6667, 0.3528], ["H", 0.6667, 0.1667, 0.3528], ["H", 0.8333, 0.5, 0.3528], ["H", 0.0, 0.8333, 0.3528], ["H", 1.0, 0.3333, 0.3528], ["Ga", 0.981, 0.4894, 0.0013], ["Ga", 0.159, 0.8243, 0.9984], ["Ga", 0.0028, 0.0027, 0.0011], ["Ga", 0.164, 0.3452, 1.0], ["Ga", 0.3347, 0.6717, 0.9949], ["Ga", 0.3422, 0.167, 0.9987], ["Ga", 0.4953, 0.4974, 0.9991], ["Ga", 0.6666, 0.8296, 0.0005], ["Ga", 0.4957, 0.0016, 0.0054], ["Ga", 0.6868, 0.3447, 0.9992], ["Ga", 0.8321, 0.6682, 0.0012], ["Ga", 0.8323, 0.1633, 0.0015], ["N", 0.162, 0.6578, 0.0119], ["N", 0.3251, 0.9933, 0.0146], ["N", 0.1755, 0.1772, 0.0117], ["N", 0.3324, 0.5074, 0.0138], ["N", 0.4983, 0.8347, 0.0133], ["N", 0.5089, 0.3343, 0.0122], ["N", 0.6618, 0.6623, 0.0144], ["N", 0.8324, 0.9965, 0.0148], ["N", 0.6652, 0.1658, 0.014], ["N", 0.8333, 0.5098, 0.0184], ["N", 0.0015, 0.8351, 0.0144], ["N", 0.9952, 0.3291, 0.0158], ["Ga", 0.1665, 0.665, 0.0557], ["Ga", 0.3304, 0.9987, 0.0577], ["Ga", 0.1686, 0.1691, 0.0562], ["Ga", 0.3333, 0.5018, 0.0565], ["Ga", 0.4991, 0.8315, 0.0571], ["Ga", 0.5022, 0.3344, 0.056], ["Ga", 0.6662, 0.6652, 0.057], ["Ga", 0.8331, 0.9991, 0.0574], ["Ga", 0.6675, 0.168, 0.0577], ["Ga", 0.8335, 0.5015, 0.0592], ["Ga", 0.0002, 0.8327, 0.057], ["Ga", 0.0001, 0.3333, 0.0579], ["N", 0.0, 0.5, 0.0713], ["N", 0.1667, 0.8333, 0.0713], ["N", 0.0, 0.0, 0.0713], ["N", 0.1667, 0.3333, 0.0713], ["N", 0.3333, 0.6667, 0.0713], ["N", 0.3333, 0.1667, 0.0713], ["N", 0.5, 0.5, 0.0713], ["N", 0.6667, 0.8333, 0.0713], ["N", 0.5, 0.0, 0.0713], ["N", 0.6667, 0.3333, 0.0713], ["N", 0.8333, 0.6667, 0.0713], ["N", 0.8333, 0.1667, 0.0713], ["Ga", 0.0, 0.5, 0.1145], ["Ga", 0.1667, 0.8333, 0.1145], ["Ga", 0.0, 0.0, 0.1145], ["Ga", 0.1667, 0.3333, 0.1145], ["Ga", 0.3333, 0.6667, 0.1145], ["Ga", 0.3333, 0.1667, 0.1145], ["Ga", 0.5, 0.5, 0.1145], ["Ga", 0.6667, 0.8333, 0.1145], ["Ga", 0.5, 0.0, 0.1145], ["Ga", 0.6667, 0.3333, 0.1145], ["Ga", 0.8333, 0.6667, 0.1145], ["Ga", 0.8333, 0.1667, 0.1145], ["N", 0.1667, 0.6667, 0.1286], ["N", 0.3333, 1.0, 0.1286], ["N", 0.1667, 0.1667, 0.1286], ["N", 0.3333, 0.5, 0.1286], ["N", 0.5, 0.8333, 0.1286], ["N", 0.5, 0.3333, 0.1286], ["N", 0.6667, 0.6667, 0.1286], ["N", 0.8333, 1.0, 0.1286], ["N", 0.6667, 0.1667, 0.1286], ["N", 0.8333, 0.5, 0.1286], ["N", 0.0, 0.8333, 0.1286], ["N", 1.0, 0.3333, 0.1286], ["Ga", 0.1667, 0.6667, 0.1717], ["Ga", 0.3333, 1.0, 0.1717], ["Ga", 0.1667, 0.1667, 0.1717], ["Ga", 0.3333, 0.5, 0.1717], ["Ga", 0.5, 0.8333, 0.1717], ["Ga", 0.5, 0.3333, 0.1717], ["Ga", 0.6667, 0.6667, 0.1717], ["Ga", 0.8333, 1.0, 0.1717], ["Ga", 0.6667, 0.1667, 0.1717], ["Ga", 0.8333, 0.5, 0.1717], ["Ga", 0.0, 0.8333, 0.1717], ["Ga", 1.0, 0.3333, 0.1717], ["N", 0.0, 0.5, 0.1858], ["N", 0.1667, 0.8333, 0.1858], ["N", 0.0, 0.0, 0.1858], ["N", 0.1667, 0.3333, 0.1858], ["N", 0.3333, 0.6667, 0.1858], ["N", 0.3333, 0.1667, 0.1858], ["N", 0.5, 0.5, 0.1858], ["N", 0.6667, 0.8333, 0.1858], ["N", 0.5, 0.0, 0.1858], ["N", 0.6667, 0.3333, 0.1858], ["N", 0.8333, 0.6667, 0.1858], ["N", 0.8333, 0.1667, 0.1858], ["Ga", 0.0, 0.5, 0.2289], ["Ga", 0.1667, 0.8333, 0.2289], ["Ga", 0.0, 0.0, 0.2289], ["Ga", 0.1667, 0.3333, 0.2289], ["Ga", 0.3333, 0.6667, 0.2289], ["Ga", 0.3333, 0.1667, 0.2289], ["Ga", 0.5, 0.5, 0.2289], ["Ga", 0.6667, 0.8333, 0.2289], ["Ga", 0.5, 0.0, 0.2289], ["Ga", 0.6667, 0.3333, 0.2289], ["Ga", 0.8333, 0.6667, 0.2289], ["Ga", 0.8333, 0.1667, 0.2289], ["N", 0.1667, 0.6667, 0.243], ["N", 0.3333, 1.0, 0.243], ["N", 0.1667, 0.1667, 0.243], ["N", 0.3333, 0.5, 0.243], ["N", 0.5, 0.8333, 0.243], ["N", 0.5, 0.3333, 0.243], ["N", 0.6667, 0.6667, 0.243], ["N", 0.8333, 1.0, 0.243], ["N", 0.6667, 0.1667, 0.243], ["N", 0.8333, 0.5, 0.243], ["N", 0.0, 0.8333, 0.243], ["N", 1.0, 0.3333, 0.243], ["H", 0.3333, 1.0, 0.2655], ["H", 0.1667, 0.1667, 0.2655], ["H", 0.3333, 0.5, 0.2655], ["H", 0.5, 0.8333, 0.2655], ["H", 0.6667, 0.6667, 0.2655], ["H", 0.6667, 0.1667, 0.2655], ["H", 0.8333, 0.5, 0.2655], ["H", 0.0, 0.8333, 0.2655], ["H", 1.0, 0.3333, 0.2655], ["N", 0.3361, 0.1953, 0.6587], ["Zr", 0.5457, 0.6494, 0.6914], ["O", 0.4954, 0.222, 0.9075], ["O", 0.1442, 0.5461, 0.8271], ["O", 0.2427, 0.6281, 0.7401], ["O", 0.28, 0.1822, 0.8655], ["O", 0.799, 0.2106, 0.912], ["O", 0.8518, 0.4038, 0.8134], ["O", 0.5403, 0.2832, 0.7066], ["O", 0.837, 0.5123, 0.7018], ["O", 0.4512, 0.7999, 0.8461], ["N", 0.4118, 0.4171, 0.8993], ["O", 0.7151, 0.5444, 0.8138], ["Si", 0.5562, 0.3921, 0.8976], ["O", 0.6441, 0.2447, 0.7728], ["Zr", 0.7678, 0.8296, 0.8809], ["O", 0.9377, 0.9716, 0.815], ["O", 0.634, 0.8172, 0.66], ["Si", 0.1574, 0.4638, 0.7502], ["O", 0.4681, 0.457, 0.7834], ["O", 0.8647, 0.5737, 0.8626], ["Zr", 0.3041, 0.4803, 0.934], ["O", 0.3621, 0.4842, 0.8344], ["O", 0.6529, 0.7953, 0.9612], ["Zr", 0.3075, 0.7734, 0.692], ["Zr", 0.2204, 0.7458, 0.9226], ["Si", 0.2541, 0.416, 0.6914], ["O", 0.996, 0.2123, 0.8363], ["O", 0.0387, 0.0236, 0.6555], ["N", 0.9715, 0.5766, 0.9188], ["O", 0.1593, 0.9803, 0.7882], ["Si", 0.847, 0.6309, 0.9278], ["Si", 0.6585, 0.1147, 0.7886], ["O", 0.5624, 0.7352, 0.782], ["Si", 0.5581, 0.6012, 0.7655], ["O", 0.8345, 0.6476, 0.9621], ["O", 0.2864, 0.5931, 0.8979], ["Zr", 0.7241, 0.9947, 0.6922], ["O", 0.0949, 0.1493, 0.7585], ["Si", 0.1737, 0.1512, 0.6698], ["N", 0.816, 0.1368, 0.7948], ["Zr", 0.9412, 0.3798, 0.9384], ["O", 0.5121, 0.822, 0.7088], ["Si", 0.3709, 0.1027, 0.9287], ["O", 0.1366, 0.6996, 0.8753], ["O", 0.0348, 0.8517, 0.736], ["Zr", 0.2253, 0.749, 0.8308], ["Si", 0.7101, 0.5275, 0.8488], ["N", 0.3687, 0.6988, 0.9509], ["Zr", 0.8619, 0.6927, 0.7259], ["O", 0.3235, 0.9531, 0.9137], ["Zr", 0.9471, 0.202, 0.8801], ["O", 0.5668, 0.0656, 0.8209], ["O", 0.016, 0.0006, 0.9618], ["Zr", 0.4877, 0.1195, 0.7358], ["O", 0.1276, 0.4104, 0.9604], ["O", 0.3507, 0.1629, 0.7541], ["O", 0.2249, 0.4365, 0.7817], ["O", 0.477, 0.6077, 0.736], ["Si", 0.4873, 0.3307, 0.6751], ["O", 0.4057, 0.1298, 0.9628], ["O", 0.9728, 0.4044, 0.8778], ["O", 0.1695, 0.3073, 0.6627], ["Zr", 0.434, 0.6146, 0.8699], ["Si", 0.5436, 0.7963, 0.9377], ["O", 0.3027, 0.7935, 0.7865], ["Si", 0.58, 0.9646, 0.8484], ["N", 0.1235, 0.2741, 0.9044], ["O", 0.2814, 0.976, 0.8414], ["O", 0.3149, 0.5792, 0.6814], ["N", 0.7446, 0.9882, 0.8507], ["O", 0.8385, 0.012, 0.9128], ["Si", 0.2618, 0.2588, 0.8943], ["N", 0.8323, 0.3851, 0.97], ["O", 0.9476, 0.4571, 0.6579], ["Zr", 0.4423, 0.7828, 0.7562], ["O", 0.6909, 0.5005, 0.9163], ["Si", 0.7568, 0.074, 0.9329], ["O", 0.6492, 0.117, 0.7108], ["N", 0.6173, 0.31, 0.656], ["N", 0.7813, 0.1426, 0.6614], ["O", 0.9972, 0.0146, 0.873], ["Zr", 0.1314, 0.0417, 0.8333], ["Si", 0.0603, 0.1758, 0.7256], ["Zr", 0.0186, 0.9895, 0.9205], ["O", 0.937, 0.6133, 0.7601], ["O", 0.4231, 0.455, 0.9617], ["O", 0.0664, 0.745, 0.8112], ["Si", 0.9535, 0.5884, 0.6754], ["O", 0.8508, 0.1479, 0.9614], ["Si", 0.8601, 0.0596, 0.821], ["O", 0.557, 0.996, 0.7644], ["Zr", 0.7737, 0.465, 0.7825], ["O", 0.2441, 0.1365, 0.9205], ["N", 0.5908, 0.3676, 0.8619], ["Zr", 0.1242, 0.7958, 0.7695], ["Zr", 0.0058, 0.3713, 0.807], ["O", 0.1557, 0.1371, 0.7047], ["O", 0.3951, 0.4055, 0.6972], ["O", 0.1633, 0.795, 0.9586], ["Zr", 0.4566, 0.1426, 0.8581], ["O", 0.8985, 0.0866, 0.7169], ["N", 0.8924, 0.7845, 0.9094], ["Zr", 0.7406, 0.2897, 0.6835], ["O", 0.7373, 0.7549, 0.7071], ["O", 0.5927, 0.9687, 0.9381], ["Si", 0.3286, 0.4011, 0.8035], ["O", 0.6603, 0.6413, 0.8602], ["O", 0.1007, 0.6854, 0.6913], ["Si", 0.2199, 0.1356, 0.7742], ["O", 0.6987, 0.5965, 0.7567], ["N", 0.5763, 0.7556, 0.903], ["O", 0.909, 0.6818, 0.6564], ["N", 0.2534, 0.225, 0.8067], ["N", 0.1418, 0.359, 0.7207], ["O", 0.3431, 0.9143, 0.7259], ["N", 0.3379, 0.8386, 0.6483], ["Si", 0.9829, 0.5571, 0.8807], ["O", 0.0036, 0.4122, 0.7634], ["O", 0.5434, 0.0401, 0.8748], ["O", 0.5512, 0.5035, 0.6588]]}, "definitions": "The barrier for holes is the channel's valence edge less the insulator's, and that for electrons is the insulator's conduction edge less the channel's. By our own rule, the glass's valence edge passes over one filled level for every 20 anions, which in oxides usually puts it 0.2 to 0.7 eV under the highest, and with nitrogen can put it further. Its conduction edge passes over up to as many empty levels that are spread over fewer than ten atoms.", "run_times": ["r²SCAN and HSE06 on the channel's crystal (4 atoms): 11 s on 16 vCPUs (Intel Xeon).", "melt, quench and vibrations of the glass with PET-MAD, 6 runs (107 atoms): 1,983 to 2,077 s each on 4 vCPUs (AMD EPYC).", "r²SCAN relaxation of the glass in the DFT code, 6 runs (107 atoms): 164 to 730 s each on 16 vCPUs (AMD EPYC, Intel Xeon).", "levels of the glass in the DFT code, once with HSE06 and twice with dielectric-dependent PBE0, 6 runs (107 atoms): 337 to 569 s each on 16 vCPUs (Intel Xeon).", "melt and quench of the insulator on the channel with PET-MAD, 10 runs (289 atoms): 852 to 2,166 s each on 16 vCPUs (AMD EPYC, Intel Xeon).", "r²SCAN relaxation of the stack in the DFT code, 10 runs (379 atoms): 428 to 929 s each on 16 vCPUs (Intel Xeon)."]}